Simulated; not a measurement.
{"formula": "CsRb2CeF6", "space_group": "P2_1/c", "property": "magnetic ordering temperature, exchange couplings and magnons", "method": {"name": "r²SCAN+U (U = 1 eV on Ce) fit to collinear orders' energies, with a classical Monte Carlo", "program": "The DFT code and UppASD 6.0.2", "known_error": "Our tests had too few crystals with such spins to give its error."}, "notes": ["These values belong to the calculated collinear order, which may well not be the real one, and another order would have others.", "The couplings are from the energies of collinear orders, with the relaxed crystal held. 13 runs were made, in cells of up to 40 atoms. The k-meshes have 12 to 24 points.", "The remaining notes are on the crystal's structure and ground state.", "In our tests on UO₂, CeO₂ and CeF₃, the gap in r²SCAN+U was about 1 to 3 eV too narrow (against the measured gaps in Chen and Kaltsoyannis, J. Phys. Chem. C 126, 11426, 2022; Lukens et al., Chemical Science, 2023; and Itoh et al., Journal of Luminescence, 2009).", "r²SCAN+U can choose the wrong magnetic order, or give one to a crystal that really has none."], "caution": "The crystal's structure or ground state is in some doubt; see the notes after the results.", "structure": {"cell": {"a": 6.777, "b": 7.178, "c": 11.56, "beta": 123.78}, "sites": [["Cs", "2a", 0, 0, 0], ["Rb", "4e", 0.2169, 0.0428, 0.7297], ["Ce", "2d", 0.5, 0, 0.5], ["F", "4e", 0.1792, 0.1564, 0.4697], ["F", "4e", 0.2412, 0.7498, 0.3988], ["F", "4e", 0.4126, 0.0989, 0.2865]], "relaxed_in": "r²SCAN+U (U = 1 eV on Ce)", "starting_structure": "a calculated one from the Alexandria database"}, "values": {"curie_temperature_K": null}, "ground_state": {"method": "r²SCAN+U", "program": "dft", "energy_above_hull_meV_per_atom": 30, "magnetic_order": "ferromagnetic", "kind_of_order_is_decided_in_this_method": false}, "notes_on_the_results": {"notes": ["Because of the f moments of Ce, none of the figures below is given as a value.", "They are fitted to E = −Σ J e·e over pairs of unit vectors, so a positive J favours parallel spins. There are 4 couplings, out to 7.2 Å, which take in those of longer bonds. Of the couplings, 1 is too small to tell from none, and taken as none. The fit misses the energies by 0.00 meV per spin, where those energies span 0.00 meV per spin. The spins are Ce 1.0 μB, by the orders' net moments. Spin–orbit coupling is left out, and the functional describes the f moments of Ce badly, so what follows may be far from the truth.", "No coupling reaches 0.01 meV, so its spins are as good as free, and there are no values.", "The remaining notes are on the crystal's structure and ground state.", "The magnetic order is undecided, since the lowest states are too close to rank with confidence."]}, "run_times": {"this_property": ["r²SCAN+U single point, 12 runs (spin-polarised): from 20 s to 94 s (both of those: 40 atoms, 12 k-points) on 16 vCPUs, summing to 9.5 min.", "r²SCAN+U single point (20 atoms, 24 k-points, spin-polarised): 67 s on 4 vCPUs (Intel Xeon).", "Together these used 2.6 vCPU-hours."]}}